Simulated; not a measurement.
{"formula": "C4H4O4Br2", "space_group": "C2/c", "property": "relaxed structure and formation energy", "method": {"name": "r²SCAN+rVV10", "program": "dft", "known_error": "On molecular and organic crystals with hydrogen in our tests, none with a Hubbard U, it put 14 formation energies 0.1 eV per atom below their measured enthalpies, and made volumes 5% too small, on average. Its competing phases and elements may have used any of our builds. Put on one zero, their energies agreed within 0.13 meV per atom in nine of ten, but about one magnetic run in fifty ended in another state."}, "notes": ["The hull is built from a list of measured and predicted phases of these elements, in the same method. Most of those were relaxed by a learned potential and then loosely by DFT, which in a few left the potential's cell as it was.", "The formation energy leaves out zero-point energy, which matters with so much hydrogen.", "The cohesive energy is relative to free atoms, and not to free molecules.", "An organic compound can lie far above the hull and still keep, since its bonds change only over high barriers.", "A label such as C1 counts that element's sites, in the structure's order.", "The formation energy is relative to graphite, H₂ molecules, O₂ molecules and solid Br₂.", "Another structure of this formula may hold other molecules, as an isomer does, and then isn't a form of the same compound.", "In a crystal of molecules, the gap in r²SCAN+rVV10 was typically 35 to 45% narrower than by G₀W₀ in our tests."], "structure": {"cell": {"a": 14.183, "b": 4.968, "c": 10.831, "beta": 117.4}, "sites": [["C", "8f", 0.117, 0.0916, 0.4718], ["C", "8f", 0.2104, 0.1582, 0.446], ["H", "8f", 0.0142, 0.1828, 0.9423], ["H", "8f", 0.2471, -0.0221, 0.4301], ["O", "8f", 0.0837, 0.2508, 0.5292], ["O", "8f", 0.0774, 0.1454, 0.9252], ["Br", "8f", 0.1497, 0.3507, 0.2666]], "relaxed_in": "r²SCAN+rVV10", "before_relaxation": {"source": "a measured one from the Crystallography Open Database", "space_group": "C2/c", "cell": {"a": 14.244, "b": 5.166, "c": 11.374, "beta": 117.68}, "sites": [["C", "8f", 0.1201, 0.0978, 0.482], ["C", "8f", 0.2153, 0.168, 0.4492], ["H", "8f", 0.0395, 0.159, 0.958], ["H", "8f", 0.2491, 0.0147, 0.4392], ["O", "8f", 0.0784, 0.2541, 0.527], ["O", "8f", 0.0918, 0.127, 0.9481], ["Br", "8f", 0.153, 0.3608, 0.2805]]}}, "values": {"formation_energy_eV_per_atom": -0.657, "energy_above_hull_meV_per_atom": 132, "cohesive_energy_eV_per_atom": 4.55, "band_gap_eV": 4.03, "gap_is_direct": true, "least_direct_gap_eV": 4.03, "density_g_per_cm3": 2.7, "volume_Å3_per_atom": 12.1, "magnetic_order": "none", "dimensions_of_bonding": 0, "is_polar": false, "nearest_neighbours_Å": {"H–O": 1.01, "C–H": 1.09, "C–O": 1.23, "C–Br": 1.97}, "neighbours": {"C1": "2 O at 1.23 and 1.30 Å (126° apart) and 1 C at 1.51 Å", "C2": "1 H at 1.09 Å, 2 C at 1.50 and 1.51 Å (C–C–C 113°) and 1 Br at 1.97 Å", "H1": "1 O at 1.01 Å, facing 1 O at 1.59 Å (O–H···O 178°)", "H2": "1 C at 1.09 Å", "O1": "1 C at 1.23 Å", "O2": "1 H at 1.01 Å and 1 C at 1.30 Å", "Br": "1 C at 1.97 Å"}, "lowest_mixture_of_other_formulas": [{"formula": "(H3O)Br", "space_group": "R3m", "share_of_atoms": 0.476, "formation_energy_eV_per_atom": -0.827, "structure_is_from": "the Materials Project"}, {"formula": "CO2", "space_group": "Pa-3", "share_of_atoms": 0.286, "formation_energy_eV_per_atom": -1.384, "structure_is_from": "the Materials Project"}, {"formula": "C", "share_of_atoms": 0.191}, {"formula": "Br2", "share_of_atoms": 0.048}], "energy_above_that_mixture_meV_per_atom": 132}, "measured": ["Measured at 298 K: a = 14.244 Å, b = 5.166 Å, c = 11.374 Å and β = 117.68° (Acta Crystallographica E, 2006; COD 2207889). The relaxed volume is 8.6% smaller. In the measured cell, the relaxed fractional coordinates put every atom but H within 0.27 Å of its measured place, and every H within 0.35 Å. A measured place of H is often rough, above all where it was found with X-rays, which hardly see H and put it too near the atom that it is bonded to. One C atom's 2 nearest O in the measured crystal lie at a mean of 1.24 Å, and in the relaxed one the same atoms lie at a mean of 1.26 Å. Either the calculation or the measurement may be at fault, since published coordinates are often much less sure than the cell.", "Measured: volume 13.24 Å³/atom (298 K, diffraction)."], "notes_on_the_results": {"notes": ["DFT reaches this structure both by itself and after a learned potential has taken the relaxation's first steps. No distortion of lower symmetry was looked for, except any that an order of spins or orbitals brings, so the crystal may be unstable against one.", "Its volume ends 9% smaller than in the measured structure from which it began. The calculation leaves out thermal and zero-point expansion.", "The strongest bonds, judged by their lengths, form separate C₄H₄O₄Br₂ groups, and the shortest contact between those is H–O at 1.59 Å. Between atoms other than H it is O–O at 2.60 Å.", "Another structure of this formula, a measured one (COD 2011377) in space group P2_1/c, lies 12 meV per atom above the crystal.", "No moments survive from a start with parallel spins.", "The band gap is direct, at Γ."]}, "run_times": {"relaxation_and_ground_state": ["r²SCAN+rVV10 single point, 2 runs (28 atoms, 30 k-points, spin-polarised): 6 to 12 s each on 16 vCPUs (Intel Xeon).", "r²SCAN+rVV10 relaxation, 4 runs (28 atoms): from 7 s (24 k-points, 10 steps) to 16 s (30 k-points, 12 steps) on 16 vCPUs (Intel Xeon), summing to 46 s.", "r²SCAN+rVV10 single point with band energies, 2 runs (28 atoms, 30 k-points): 4 s (bands at 14 k-points) and 8 s (bands at 83 k-points) on 16 vCPUs.", "Together these used 20 vCPU-minutes."]}}